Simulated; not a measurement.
{"formula": "CsO2", "space_group": "I4/mmm", "property": "relaxed structure and ground state", "method": {"name": "AM05", "program": "VASP 6.6.1", "in_general": "The crystal is relaxed with density functional theory in VASP, a plane-wave PAW code, using AM05, a GGA functional, with spin. DFT starts from a learned potential's guess (PET-MAD or PET-OMat) where that lies near the starting structure, and from the starting structure too where the guess goes far. A few collinear magnetic orders are tried wherever a moment survives, and the relaxation keeps the starting symmetry unless such an order lowers it. All this is at 0 K, for perfectly ordered crystals, without zero-point energy, spin–orbit coupling, a Hubbard U or long-range dispersion forces. VASP gives the energies, forces and stresses, and our own optimiser moves the atoms and the cell, with the stress corrected for the finite cutoff.", "caveats": ["The ground state's runs didn't search the filling of the open d or f shell, so a state of lower energy, perhaps with a gap, may have been missed."]}, "values": {"volume_Å3_per_atom": 23.64, "density_g_per_cm3": 3.86, "band_gap_eV": 0.0, "magnetic_order": "ferromagnetic", "net_spin_moment_μB_per_formula_unit": 1.0, "largest_atomic_spin_moment_μB": 0.32}, "structure": {"cell": {"a": 4.413, "c": 7.285}, "sites": [["Cs", "2a", 0, 0, 0], ["O", "4e", 0, 0, 0.4089]], "relaxed_in": "AM05", "starting_structure": "a calculated one from the Materials Project", "before_relaxation": {"space_group": "I4/mmm", "cell": {"a": 4.366, "c": 7.254}, "sites": [["Cs", "2a", 0, 0, 0], ["O", "4e", 0, 0, 0.4077]]}}, "notes_on_the_results": {"notes": ["Relaxed CsO₂: space group I4/mmm, 3 atoms in the primitive cell, 23.64 Å³ per atom, 3.86 g/cm³", "Neighbours: Cs has 10 O (2 at 2.98 and 8 at 3.19 Å). O has 1 O at 1.33 Å and 5 Cs (1 at 2.98 and 4 at 3.19 Å).", "Elemental O couldn't be calculated in AM05, so there is no formation energy.", "Magnetism: ferromagnetic, with a net moment of 1.00 μB per formula unit (μ₀M = 0.164 T). The moments within atomic spheres, whose radii are about 0.4 of each atom's shortest bond and so grow with it, are O 0.32 μB.", "This is the lowest state found from six collinear starts. On the structure relaxed from parallel spins, rougher runs with fewer k-points give the states these energies in meV per O, by the share of O–O pairs that are opposed: parallel, 0; half at 3.88 Å, half at 4.41 Å and half at 7.41 Å, +17.6; half at 3.88 Å, all at 4.41 Å and all at 7.41 Å, +27; all at 3.88 Å, none at 4.41 Å and none at 7.41 Å, +41. With each relaxed and with the full k-points, the best other state lies 10.2 meV per O higher. The list leaves out further states, from +59 up.", "Band gap (AM05): none, so it is a metal. The density of states at the Fermi level, averaged over about 0.1 eV, is 1.27 per eV per atom. Its spin polarisation is 100%, in favour of the minority spin. It is a half-metal: the majority spin has a gap of 4.35 eV, with the Fermi level 0.78 eV above the gap's lower edge. But its O₂ or O₃ groups have unpaired electrons, which AM05 spreads into a band. The superoxides of K, Rb and Cs are really insulators (Kováčik et al., 2012, arXiv:1206.1423), and this crystal may well be one too."]}, "run_times": {"this_calculation": ["VASP, AM05 single point, 10 runs: from 8 s (3 atoms, 200 k-points, light settings) to 31 min (12 atoms, 128 k-points, spin-polarised, light settings) on 16 vCPUs, summing to 38 min.", "The learned potential PET-OMat, finite-difference Hessian to precondition DFT's relaxation, 3 runs: from 10 s (3 atoms) to 11 s (6 atoms) on 4 vCPUs (AMD EPYC), summing to 32 s.", "VASP, AM05 relaxation, 3 runs (spin-polarised): from 78 s (3 atoms, 7×7×7 k-mesh, 3 steps) to 5.3 min (6 atoms, 128 k-points, 6 steps) on 16 vCPUs, summing to 8.0 min.", "VASP, AM05 single point with band energies (3 atoms, 12×12×12 k-mesh, bands at 169 k-points, spin-polarised): 64 s on 16 vCPUs (AMD EPYC).", "Together these used 13 vCPU-hours."]}}